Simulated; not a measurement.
{"conductor": "Ir (fcc)", "boundary": "Σ9 (221)[1-10] symmetric tilt boundary", "disorientation_deg": 38.9, "guest": "O", "series": ["The resistance that guests add to the Σ9 (221)[1-10] symmetric tilt boundary of Ir (fcc)", "The resistance that O adds to conductors' grain boundaries"], "method": "Landauer transmission at zero bias between two semi-infinite perfect crystals, from plane-wave PAW DFT in our DFT code, in r²SCAN, PBEsol, LAK (the meta-GGA of Lebeda, Aschebrock and Kümmel) and PBEsol+SOC (with spin–orbit coupling), all on one structure. The junction's potential comes from a slab of 76 atoms, with about 15 Å or more of each crystal, k-points that span 38 Å or more, a Gaussian smearing of 0.1 eV and no search for lower electronic states. Each crystal's potential comes from a bulk run of its own. The plane waves fade out smoothly around 570 eV in r²SCAN, 510 eV in PBEsol, 570 eV in LAK and 510 eV in PBEsol+SOC. The conductance per area, G, is averaged over the electrons' energies at 300 K, with the atoms at rest, and is summed over 755 inequivalent k-points in r²SCAN, which the program refined. With G₁ and G₂ the perfect crystals' ballistic conductances, the specific resistance is 1/G − (1/G₁ + 1/G₂)/2, a formula that takes the arriving electrons' directions to be randomised. 1 fΩ m² is 10⁻¹⁵ Ω m². Those sizes and methods are of the cell with 4.51 guests per nm². The clean boundary has the same cutoffs, in its own repeat.", "structure_found_by": "The clean boundary is flat, ordered and at 0 K. 1,811 trials on interatomic potentials, ranked by the learned potential PET-MAD, proposed its forms. r²SCAN relaxed the best in a periodic bicrystal, whose boundaries are about 12 Å apart, and this is the lowest that ended soundly, or the simplest that ties with it. It was then set between two perfect crystals at r²SCAN's lattice, which were held at the offset of that bicrystal's grains, and r²SCAN relaxed the 20 Å between them again, in a slab with about 7 Å or more of each. At 1.13 guests per nm², a learned potential proposed the guest's sites, r²SCAN relaxed 7 of them, and the lowest sound one was taken. Each denser cell starts from that site in a smaller repeat, with no new search, so it needn't be the lowest form at its coverage, and whether it would form wasn't calculated. Every cell was relaxed as a bicrystal with guests at one of its two boundaries, whose grains could part and slide, and then between perfect crystals as the clean one was. The guests are an ordered array, and not a random one. The dilute guest had no moment over 0.1 μB, so no cell has spin.", "tests": "On 15 ordered grain boundaries in 11 conductors, 25 Å of each crystal in the slab changed the resistance by at most 0.5%. Relaxing a region about 10 Å thicker around each of those boundaries changed its resistance by at most 2%. As a second code, SIESTA with TBtrans repeated 200 of our smaller ordered boundaries in PBEsol, on the same structures and by the same formula. Of those, 95 had a guest, and 183 were drawn at random. It gave no result on 2 more. Our DFT code's whole resistance differed from SIESTA's by a median 1.3%, and by at most 20%. In seven null tests, in which the guest was the host's own atom in a shaken supercell, the resistance came within 1.5% of the clean boundary's, and our margin for a real change is twice that. Without the refined run, what the guests add in the main method moved by a median 0.2% of the clean boundary's resistance, and by at most 3%, in 51 cells of 19 cases. A null test at copper's coherent twin was then 3.6% off, so without that run the margin is 7% at a boundary that reflects under a tenth.", "lab_check": "We found no usable measurement of what a known amount of an impurity adds to a boundary's resistance. On elemental metals' clean boundaries this method missed its lab check, as in earlier studies, since real polycrystals resisted up to several times as much.", "the_dilute_site": {"about": "In r²SCAN, PBEsol and RPBE, on r²SCAN's structures, scaled to each method's lattice, at a fixed length and at 0 K. A negative energy favours the boundary over the guest's lowest site in the bulk. In 20 tests, twice the area moved such an energy by about 0.04 eV on average (3 to 6% of the mean size), and by 0.2 eV at most. The lab check above isn't of these energies.", "sort": "in place of Ir", "distance_from_the_boundary's_plane_A": 0.04, "segregation_energy_eV": {"r²SCAN": -0.85, "PBEsol": -0.98, "RPBE": -0.86}}, "by_coverage": [{"guests_per_nm2": 1.13, "guests'_spacing_along_their_rows_and_between_those_A": [9.8, 9.0], "doubts": ["Some of these results are doubtful; see the notes after them."], "results": {"r²SCAN": {"specific_resistance_fOhm_m2": 0.686, "conductance_per_fOhm_m2": 0.8353, "perfect_crystal's_ballistic_conductance_per_fOhm_m2": 1.96, "percent_of_channels_reflected": 57.3, "program's_estimate_of_the_k_sum's_error_in_the_conductance_percent": 0.9}, "PBEsol": {"specific_resistance_fOhm_m2": 0.661, "conductance_per_fOhm_m2": 0.8569, "perfect_crystal's_ballistic_conductance_per_fOhm_m2": 1.98, "percent_of_channels_reflected": 56.6, "program's_estimate_of_the_k_sum's_error_in_the_conductance_percent": 0.9}, "LAK": {"specific_resistance_fOhm_m2": 0.731, "conductance_per_fOhm_m2": 0.7992, "perfect_crystal's_ballistic_conductance_per_fOhm_m2": 1.92, "percent_of_channels_reflected": 58.4, "program's_estimate_of_the_k_sum's_error_in_the_conductance_percent": 0.9}, "PBEsol+SOC": {"specific_resistance_fOhm_m2": 0.708, "conductance_per_fOhm_m2": 0.8049, "perfect_crystal's_ballistic_conductance_per_fOhm_m2": 1.87, "percent_of_channels_reflected": 57.0, "program's_estimate_of_the_k_sum's_error_in_the_conductance_percent": 0.8}}, "clean_boundary's_specific_resistance_fOhm_m2": {"r²SCAN": 0.634, "PBEsol": 0.61, "LAK": 0.674, "PBEsol+SOC": 0.672}, "added_resistance_fOhm_m2": {"r²SCAN": 0.052, "PBEsol": 0.051, "LAK": 0.057, "PBEsol+SOC": 0.036}, "added_as_percent_of_the_clean": {"r²SCAN": 8, "PBEsol": 8, "LAK": 8, "PBEsol+SOC": 5}, "agreement": "All 4 methods with a value have it raise the resistance, by 5% to 8%.", "in_r²SCAN": {"guest's_neighbours_within_1.25_times_its_shortest_bonds_A": {"Ir": [2.02, 2.02, 2.04]}, "widening_over_the_clean_boundary_A": -0.01, "grains'_slide_from_the_start_A": 0.01, "largest_change_in_a_distance_under_3.5_A_from_the_start_A": 0.01, "guest's_Bader_charge_e": -0.82}, "notes_on_the_results": {"doubts": ["In r²SCAN and PBEsol and LAK and PBEsol+SOC this cell or the clean one lacks the second, refined self-consistent run, so their difference is less sure."]}}, {"guests_per_nm2": 2.25, "guests'_spacing_along_their_rows_and_between_those_A": [5.4, 8.2], "doubts": ["Some of these results are doubtful; see the notes after them."], "results": {"r²SCAN": {"specific_resistance_fOhm_m2": 0.715, "conductance_per_fOhm_m2": 0.8164, "perfect_crystal's_ballistic_conductance_per_fOhm_m2": 1.96, "percent_of_channels_reflected": 58.4, "program's_estimate_of_the_k_sum's_error_in_the_conductance_percent": 0.9}, "PBEsol": {"specific_resistance_fOhm_m2": 0.687, "conductance_per_fOhm_m2": 0.8386, "perfect_crystal's_ballistic_conductance_per_fOhm_m2": 1.98, "percent_of_channels_reflected": 57.6, "program's_estimate_of_the_k_sum's_error_in_the_conductance_percent": 0.8}, "LAK": {"specific_resistance_fOhm_m2": 0.762, "conductance_per_fOhm_m2": 0.7806, "perfect_crystal's_ballistic_conductance_per_fOhm_m2": 1.93, "percent_of_channels_reflected": 59.5, "program's_estimate_of_the_k_sum's_error_in_the_conductance_percent": 0.8}, "PBEsol+SOC": {"specific_resistance_fOhm_m2": 0.735, "conductance_per_fOhm_m2": 0.7879, "perfect_crystal's_ballistic_conductance_per_fOhm_m2": 1.87, "percent_of_channels_reflected": 57.9, "program's_estimate_of_the_k_sum's_error_in_the_conductance_percent": 0.9}}, "clean_boundary's_specific_resistance_fOhm_m2": {"r²SCAN": 0.634, "PBEsol": 0.61, "LAK": 0.674, "PBEsol+SOC": 0.672}, "added_resistance_fOhm_m2": {"r²SCAN": 0.081, "PBEsol": 0.077, "LAK": 0.088, "PBEsol+SOC": 0.063}, "added_as_percent_of_the_clean": {"r²SCAN": 13, "PBEsol": 13, "LAK": 13, "PBEsol+SOC": 9}, "agreement": "All 4 methods with a value have it raise the resistance, by 9% to 13%.", "in_r²SCAN": {"guest's_neighbours_within_1.25_times_its_shortest_bonds_A": {"Ir": [2.02, 2.02, 2.04]}, "widening_over_the_clean_boundary_A": -0.02, "grains'_slide_from_the_start_A": 0.07, "largest_change_in_a_distance_under_3.5_A_from_the_start_A": 0.1, "guest's_Bader_charge_e": -0.83}, "notes_on_the_results": {"doubts": ["In r²SCAN and PBEsol and LAK and PBEsol+SOC this cell or the clean one lacks the second, refined self-consistent run, so their difference is less sure."]}}, {"guests_per_nm2": 4.51, "guests'_spacing_along_their_rows_and_between_those_A": [2.7, 8.2], "doubts": ["Some of these results are doubtful; see the notes after them."], "results": {"r²SCAN": {"specific_resistance_fOhm_m2": 0.963, "conductance_per_fOhm_m2": 0.6785, "perfect_crystal's_ballistic_conductance_per_fOhm_m2": 1.96, "percent_of_channels_reflected": 65.3, "program's_estimate_of_the_k_sum's_error_in_the_conductance_percent": 0.8}, "PBEsol": {"specific_resistance_fOhm_m2": 0.925, "conductance_per_fOhm_m2": 0.6988, "perfect_crystal's_ballistic_conductance_per_fOhm_m2": 1.98, "percent_of_channels_reflected": 64.7, "program's_estimate_of_the_k_sum's_error_in_the_conductance_percent": 0.8}, "LAK": {"specific_resistance_fOhm_m2": 1.03, "conductance_per_fOhm_m2": 0.6466, "perfect_crystal's_ballistic_conductance_per_fOhm_m2": 1.92, "percent_of_channels_reflected": 66.4, "program's_estimate_of_the_k_sum's_error_in_the_conductance_percent": 0.8}, "PBEsol+SOC": {"specific_resistance_fOhm_m2": 0.97, "conductance_per_fOhm_m2": 0.6652, "perfect_crystal's_ballistic_conductance_per_fOhm_m2": 1.87, "percent_of_channels_reflected": 64.5, "program's_estimate_of_the_k_sum's_error_in_the_conductance_percent": 0.9}}, "clean_boundary's_specific_resistance_fOhm_m2": {"r²SCAN": 0.634, "PBEsol": 0.61, "LAK": 0.674, "PBEsol+SOC": 0.672}, "added_resistance_fOhm_m2": {"r²SCAN": 0.328, "PBEsol": 0.315, "LAK": 0.353, "PBEsol+SOC": 0.298}, "added_as_percent_of_the_clean": {"r²SCAN": 52, "PBEsol": 52, "LAK": 52, "PBEsol+SOC": 44}, "agreement": "All 4 methods with a value have it raise the resistance, by 44% to 52%.", "in_r²SCAN": {"guest's_neighbours_within_1.25_times_its_shortest_bonds_A": {"Ir": [2.01, 2.01, 2.05]}, "widening_over_the_clean_boundary_A": 0.0, "grains'_slide_from_the_start_A": 0.26, "largest_change_in_a_distance_under_3.5_A_from_the_start_A": 0.13, "guest's_Bader_charge_e": -0.83}, "notes_on_the_results": {"doubts": ["In r²SCAN and PBEsol and LAK and PBEsol+SOC this cell or the clean one lacks the second, refined self-consistent run, so their difference is less sure."]}}], "the_boundary": {"about": "In r²SCAN, for the clean boundary in the periodic bicrystal. A bond joins atoms within 3.28 Å. An atom is disturbed if its neighbours lie, as a root mean square, over a tenth of the shortest bond from their places in either grain.", "lattice_constants_A": [3.845, 3.845, 3.845], "energy_J_m2": 1.286, "excess_volume_A3_per_A2": 0.3, "repeat's_area_A2": 22.2, "the_boundary's_plane_is": "a glide plane", "disturbed_atoms_per_nm2": 36.1, "net_bonds_missing_per_nm2": 27.1, "shortest_distances_A": {"bicrystal": {"Ir–Ir": 2.56}, "bulk": {"Ir–Ir": 2.72}}}, "structure_at_4.51_guests_per_nm2": {"guest's_place_among_the_atoms_between_counted_from_0": 14, "repeat_in_the_plane_A": [[2.7188, 0.0, 0.0], [0.0, 8.1564, 0.0]], "lower_crystal": {"fills_the_heights_below_A": 2.719, "vectors_A": [[-2.7188, 0.0, 0.0], [0.0, -8.1564, 0.0], [1.3594, 2.2657, 0.6408]], "atoms_A": [["Ir", 0.679, 2.033, 6.244]]}, "atoms_between_A": [["Ir", 2.038, 7.013, 3.042], ["Ir", 0.679, 1.139, 3.69], ["Ir", 2.038, 3.392, 4.309], ["Ir", 0.679, 5.654, 4.971], ["Ir", 2.038, 7.926, 5.593], ["Ir", 0.679, 2.041, 6.259], ["Ir", 2.038, 4.282, 6.891], ["Ir", 0.679, 6.593, 7.497], ["Ir", 2.038, 0.704, 8.188], ["Ir", 0.679, 2.958, 8.879], ["Ir", 2.038, 5.241, 9.345], ["Ir", 0.679, 7.439, 10.077], ["Ir", 2.039, 1.535, 10.758], ["Ir", 2.039, 5.854, 11.807], ["O", 0.679, 4.512, 12.419], ["Ir", 0.679, 1.759, 12.958], ["Ir", 2.039, 7.741, 13.625], ["Ir", 0.679, 5.361, 14.284], ["Ir", 2.039, 3.116, 14.91], ["Ir", 0.679, 0.87, 15.517], ["Ir", 2.039, 6.745, 16.17], ["Ir", 0.679, 4.48, 16.815], ["Ir", 2.039, 2.223, 17.461], ["Ir", 0.679, 8.12, 18.088], ["Ir", 2.039, 5.862, 18.719], ["Ir", 0.679, 3.6, 19.38], ["Ir", 2.039, 1.333, 20.001], ["Ir", 0.68, 7.219, 20.654], ["Ir", 2.039, 4.953, 21.292], ["Ir", 0.68, 2.679, 21.94]], "upper_crystal": {"fills_the_heights_above_A": 22.254, "vectors_A": [[2.7188, 0.0, 0.0], [0.0, 8.1564, 0.0], [-1.3594, -2.2657, 0.6408]], "atoms_A": [["Ir", 2.039, 5.856, 18.73]]}}, "run_times": ["r²SCAN relaxation between two leads, in our DFT code (52 atoms): 10 s on one H200.", "r²SCAN relaxation of a bicrystal and its third vector, in our DFT code, 4 runs (76 to 152 atoms): 44 to 592 s each on 32 vCPUs (AMD EPYC, AMD EPYC 9755, Intel Xeon).", "r²SCAN relaxation between two leads, in our DFT code, 3 runs (52 to 208 atoms): 177 to 1,201 s each on 32 vCPUs (AMD EPYC 9755, Intel Xeon).", "r²SCAN transmission in our DFT code, 3 runs (76 to 304 atoms): 50 to 528 s each on one H100.", "PBEsol transmission in our DFT code, 2 runs (76 to 304 atoms): 72 to 520 s each on one H100.", "LAK transmission in our DFT code, 3 runs (76 to 304 atoms): 53 to 475 s each on one H100.", "transmission in our DFT code, with no result as it ran out of memory: 355 s on one H100.", "PBEsol+SOC transmission in our DFT code, in which at least one calculation stopped for want of memory: 4 s on 32 vCPUs (AMD EPYC).", "PBEsol+SOC transmission in our DFT code, 4 runs (76 to 304 atoms): 127 to 7,423 s each on one H100.", "PBEsol transmission in our DFT code, 2 runs (76 to 152 atoms): 1,143 to 3,601 s each on 32 vCPUs (AMD EPYC 9755, Intel Xeon).", "r²SCAN transmission in our DFT code (152 atoms): 2,323 s on 32 vCPUs (Intel Xeon).", "LAK transmission in our DFT code (152 atoms): 3,145 s on 32 vCPUs (Intel Xeon).", "r²SCAN relaxation of a bicrystal and its third vector, in our DFT code, 2 runs (38 atoms): 33 to 180 s each on 16 vCPUs (Intel Xeon, Intel Xeon 6975P-C)."]}